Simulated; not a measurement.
{"formula": "Ca2VO3", "space_group": "P-3m1", "property": "electronic permittivity and Born charges", "method": {"name": "HSE06 perturbation theory, with the ions held, on the structure from r²SCAN+U (U = 1 eV on V), in its magnetic order and averaged over that order's domains", "program": "dft", "known_error": "In our tests of HSE06 on 15 magnetic insulators, beside four in which it gave no value or didn't finish, the electronic permittivity was typically 6% from the measured one, and no crystal's mean error was much over 10%, except in two compounds of Eu, whose values were 20 and 51% too high."}, "notes": ["The indices and the reflectance, at normal incidence, hold well below the gap and above the vibrations, and the polarisability is by Clausius and Mossotti's relation. A single permittivity is a mean over directions, and the single index and the reflectance follow from the mean electronic permittivity. The principal indices are listed lowest first, and the birefringence is their spread.", "Tensors have x along a and y in the plane of a and b, and a Born tensor is that of the atom at its site's listed position, with a row for each direction of the field. An element's sites are numbered in the structure's order.", "The structure's stability wasn't tested in HSE06.", "The remaining notes are on the crystal's structure and ground state.", "In our tests on oxides, the gap in r²SCAN with a U missed measured ones by 0.5 eV on average, and was about as often too wide as too narrow.", "r²SCAN+U can choose the wrong magnetic order, or give one to a crystal that really has none."], "caution": "The crystal's structure or ground state is in some doubt; see the notes after the results.", "structure": {"cell": {"a": 3.285, "c": 7.888}, "sites": [["Ca", "2d", "1/3", "2/3", 0.3215], ["V", "1a", 0, 0, 0], ["O", "1b", 0, 0, 0.5], ["O", "2d", "1/3", "2/3", 0.8547]], "relaxed_in": "r²SCAN+U (U = 1 eV on V)", "starting_structure": "a calculated one from the Open Quantum Materials Database"}, "values": {"electronic_permittivity": 4.03, "refractive_index": 2.01, "principal_refractive_indices": [1.998, 1.998, 2.028], "birefringence": 0.03, "reflectance_below_the_gap": 0.112, "electronic_polarisability_Å3_per_formula_unit": 8.85, "electronic_permittivity_tensor": [[3.99, 0, 0], [0, 3.99, 0], [0, 0, 4.11]], "born_charges_e": [{"site": "Ca", "mean": 2.49, "tensor": [[2.32, 0, 0], [0, 2.32, 0], [0, 0, 2.82]]}, {"site": "V", "mean": 1.53, "tensor": [[1.94, 0, 0], [0, 1.94, 0], [0, 0, 0.71]]}, {"site": "O1", "mean": -2.46, "tensor": [[-2.29, 0, 0], [0, -2.29, 0], [0, 0, -2.79]]}, {"site": "O2", "mean": -2.02, "tensor": [[-2.15, 0, 0], [0, -2.15, 0], [0, 0, -1.77]]}]}, "ground_state": {"method": "r²SCAN+U", "program": "dft", "energy_above_hull_meV_per_atom": 27, "magnetic_order": "antiferromagnetic"}, "notes_on_the_results": {"notes": ["The remaining notes are on the crystal's structure and ground state.", "The lowest calculated mixture of competing phases rests on the fitted energy of V, with which that metal's compounds are usually off by 0.1 eV for each of its atoms, and seldom by over 0.3. Alloys and other metal-rich compounds of V are left out in r²SCAN+U, and one of them might lower the mixture.", "A non-collinear magnetic order, of which none was calculated, is likely to be lower.", "In its magnetic order, a distortion shifts atoms by up to 0.03 Å, which is averaged out in the structure that is given."]}, "run_times": {"this_property": ["HSE06 single point (24 atoms, 3×3×3 k-mesh, spin-polarised): 51 s on 16 vCPUs (AMD EPYC).", "HSE06 DFPT permittivity and Born charges with their ground state (24 atoms, 3×3×3 k-mesh, spin-polarised): 20 min on 32 vCPUs (AMD EPYC).", "Together these used 11 vCPU-hours."]}}